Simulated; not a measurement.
{"formula": "AgZn2GaO4", "space_group": "I-42m", "property": "electric field gradients and quadrupole couplings", "method": {"name": "r²SCAN", "program": "dft", "known_error": "In our tests on 74 crystals, 83 quadrupole couplings of various elements lay typically 10% from the measured ones, and within 25% four times in five, though small ones can be far off."}, "notes": ["The gradients are for atoms at rest. Vzz is the tensor's principal value of largest size. A coupling is the size of eQVzz/h, for the isotope's tabulated quadrupole moment Q (Stone, IAEA, INDC(NDS)-0833, 2021).", "The remaining notes are on the crystal's structure and ground state.", "r²SCAN puts Cu's and Ag's filled d levels too high, so such a compound's gap is typically 0.8 to 1.5 eV too narrow, and can close."], "values": {"sites": {"Ag": {"Vzz_1e21_V_per_m2": 4.61, "asymmetry": 0.0}, "Zn": {"Vzz_1e21_V_per_m2": 4.35, "asymmetry": 0.0, "isotope": "67Zn", "quadrupole_coupling_size_MHz": 12.8, "highest_NQR_line_MHz": 3.85}, "Ga": {"Vzz_1e21_V_per_m2": -4.4, "asymmetry": 0.0, "Vzz_axis": "along c", "isotope": "69Ga", "quadrupole_coupling_size_MHz": 18.2, "highest_NQR_line_MHz": 9.09}, "O": {"Vzz_1e21_V_per_m2": -4.59, "asymmetry": 0.29, "isotope": "17O", "quadrupole_coupling_size_MHz": 2.84, "highest_NQR_line_MHz": 0.838}}}, "structure": {"cell": {"a": 4.84, "c": 8.588}, "sites": [["Ag", "2a", 0, 0, 0], ["Zn", "4d", 0, 0.5, 0.25], ["Ga", "2b", 0, 0, 0.5], ["O", "8i", 0.2091, 0.2091, 0.3637]], "relaxed_in": "r²SCAN", "starting_structure": "a calculated one from the Alexandria database"}, "ground_state": {"method": "r²SCAN", "program": "dft", "energy_above_hull_meV_per_atom": 79, "magnetic_order": "none"}, "notes_on_the_results": {"notes": ["By Löwdin's projections, Ga's p orbital along the axis of Vzz holds 0.48 electrons, and the two across it 0.46 each on average. These counts move charge from anions to cations, so they compare only between sites with like neighbours, and to about 0.03 electron. In our tests an imbalance of under 0.2 electron followed the gradient poorly."]}, "run_times": {"this_property": ["r²SCAN single point with electric field gradients (8 atoms, 432 k-points): 11 s on 4 vCPUs (AMD EPYC).", "r²SCAN single point (8 atoms, 432 k-points): 8 s on 4 vCPUs (AMD EPYC).", "Together these used 76 vCPU-seconds."]}}